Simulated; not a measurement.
{"formula": "Y6MgNi2", "space_group": "Immm", "property": "optical response and colour of a metal", "method": {"name": "r²SCAN", "program": "dft", "known_error": "In our tests on 21 metals, its reflectance near 633 nm missed the measured one by 4 percentage points in the median, but by 19 to 28 in copper, TiN and AuAl₂, and in an earlier test by 38 in VN."}, "notes": ["The spectrum is that of independent particles, without local fields or spin–orbit coupling. The free electrons' damping isn't calculated, but taken as 0.1 eV. The transitions between bands are smeared by 0.1 eV, and their lifetimes, which would smooth peaks and dips, are left out.", "A reflectance is a flat surface's at normal incidence, and the colour is that of its mirror reflection in daylight. They and ε are means over polarisations. The film is free-standing and has that mean ε, and the sunlight is AM1.5G. The sphere is far smaller than the wavelength, and a value for a range is a mean over photon energy.", "The lowest plasmon is taken as the first energy at which ε₁ rises through zero with an ε₂ under 2, or under 5 if that zero is sharp. The strongest peak of energy loss can lie far higher. Over 8 eV ε₁ often grazes zero, so the plasmon can be many eV wide, and another zero could have counted. Its energy hasn't been tested against measurement."], "structure": {"cell": {"a": 9.448, "b": 9.772, "c": 10.106}, "sites": [["Y", "8l", 0, 0.2021, 0.2334], ["Y", "8m", 0.309, 0, 0.3225], ["Y", "8n", 0.2885, 0.1824, 0], ["Mg", "2a", 0, 0, 0], ["Mg", "2c", 0.5, 0.5, 0], ["Ni", "4g", 0, 0.3454, 0], ["Ni", "4j", 0.5, 0, 0.1168]], "relaxed_in": "r²SCAN", "starting_structure": "a calculated one from the Alexandria database"}, "values": {"unscreened_plasma_energy_of_free_electrons_eV": 1.59, "least_unscreened_plasma_energy_over_polarisations_eV": 1.5, "polarisation_of_plasmon_and_onset": "along a", "lowest_plasmon_eV": 12.23, "interband_onset_eV": null, "reflectance_percent": {"450 nm": 51, "550 nm": 53, "633 nm": 56, "650 nm": 57}, "permittivity_at_633_nm": {"ε1": -4.3, "ε2": 16}, "interband_ε2": {"0.5 eV": 57, "0.75 eV": 49, "1 eV": 37, "1.25 eV": 31, "1.5 eV": 24, "2 eV": 16, "3 eV": 11, "5 eV": 4.3}, "plasmonic_quality_−ε1/ε2_at_633_nm": 0.27, "colour_CIELAB": {"L*": 78, "a*": 2, "b*": 2, "C*": 3}, "sunlight_absorbed_by_an_opaque_piece_percent": 42, "daylight_through_a_10_nm_film_percent": 30, "width_of_hyperbolic_range_eV": 0.0, "absorption_of_a_small_sphere_in_water_um2_per_um3": {"400 to 700 nm": 19, "700 to 1350 nm": 5.6}, "mean_interband_ε2_from_800_to_2500_nm": 38}, "ground_state": {"method": "r²SCAN", "program": "dft", "energy_above_hull_meV_per_atom": 15, "magnetic_order": "none"}, "notes_on_the_results": {"notes": ["The free electrons' plasma energy is 1.59 eV (1.7 along a, 1.5 along b and 1.6 along c). The plasmon is given for light polarised along a, where the crystal conducts best. That polarisation's ε₁ first rises through zero at 0.61 eV, but with an ε₂ of 41 that is too damped to count as a plasmon. The lowest zero that is sharp, or has little loss, is the plasmon at 12.23 eV.", "For light polarised along a, the ε₂ of the transitions between bands is already over 1 at 0.3 eV, the lowest energy that is looked at, so no onset is given. A clear window, in which it stays under 1 just above the plasmon, is looked for only where the plasmon lies under 5 eV.", "At 633 nm, by axis, ε is −0.26 + 14i along a, −4.6 + 16i along b and −8.2 + 18i along c. Depending on the polarisation, it reflects 48% along a, 57% along b and 62% along c, a contrast of 14 points.", "The absorption of a small sphere of it in water has no strong, clear peak between 0.5 and 5 eV, but rises to 102 μm² per μm³ by 5 eV. The sphere's plasmon needs ε₁ near −3.5 and a small ε₂.", "From 2.60 eV to 2.87 eV, ε₁ is negative for one polarisation and positive for another, and that is the widest of several such stretches. But to count as hyperbolic it has to be larger in size than ε₂ in both, and no such range is 0.05 eV wide. Within that stretch it comes nearest at 2.76 eV, where ε is 0.39 + 12i along a, −3.8 + 12i along b and −4.1 + 14i along c."]}, "run_times": {"this_property": ["r²SCAN single point with independent-particle optics (18 atoms, 5×5×5 k-mesh, 321 bands, k·p interpolation between the k-points): 70 s on 16 vCPUs (AMD EPYC)."]}}